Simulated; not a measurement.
{"formula": "RbKGeSeS2", "space_group": "C2/m", "property": "refractive index and optical absorption", "method": {"name": "r²SCAN+rVV10 by independent particles, moved to HSE06's gap, without excitons, local fields, phonons or spin–orbit coupling", "program": "dft", "known_error": "In our tests on 54 crystals with direct gaps over 1.2 eV, it missed the refractive index measured below the gap by 3% on average, while Abbe numbers were about a quarter too high, and absorption near the edge was often only half the measured."}, "notes": ["The onsets share the error of HSE06's gap. In our tests on 150 semiconductors to which it gave 1 to 4 eV, HSE06 missed the measured gap by 0.3 eV on average, and was up to about 1 eV too narrow in ionic ones.", "Coordinates of k are in the reciprocal axes of the conventional cell.", "The remaining notes are on the crystal's structure and ground state.", "The gap in r²SCAN+rVV10 is typically 20 to 30% too narrow, by our tests."], "values": {"refractive_index_at_long_wavelengths": 1.99, "electronic_permittivity": 3.95, "refractive_index_at_589_nm": 2.06, "refractive_index_at_589_nm_by_polarisation": {"along b": 1.96, "at 23° from c": 2.09, "at 14° from a": 2.13}, "birefringence_at_long_wavelengths": 0.146, "birefringence_at_589_nm": 0.172, "abbe_number": 18, "onset_of_direct_absorption_at_1_per_μm_eV": 3.39, "onset_above_band_gap_eV": 0.41, "onset_of_direct_absorption_at_10_per_μm_eV": 4.09, "direct_absorption_at_589_nm_per_μm": 0, "efficiency_of_an_ideal_solar_cell_0.5_μm_thick_by_direct_absorption_percent": 1.5}, "structure": {"cell": {"a": 13.592, "b": 6.854, "c": 9.684, "beta": 126.88}, "sites": [["Rb", "4i", 0.1873, 0, 0.8074], ["K", "4i", 0.4126, 0, 0.641], ["Ge", "4i", 0.1217, 0, 0.1884], ["Se", "4i", 0.3098, 0, 0.2391], ["S", "4g", 0, 0.2459, 0], ["S", "4i", 0.1195, 0, 0.409]], "relaxed_in": "r²SCAN+rVV10", "starting_structure": "a calculated one from the Open Quantum Materials Database"}, "ground_state": {"method": "r²SCAN+rVV10", "program": "dft", "energy_above_hull_meV_per_atom": 5, "magnetic_order": "none"}, "notes_on_the_results": {"notes": ["Every transition is moved up by 0.72 eV, which makes the least direct gap 3.06 eV, as in HSE06. The band gap in HSE06 is 2.98 eV, and without phonons nothing is absorbed between the two.", "The transition across r²SCAN+rVV10's least direct gap, at the zone-boundary point k = (1, 0, −0.5), is forbidden or nearly so: its Kane energy 2|p|²/m is under 0.01 eV. The first transition at that point whose mean Kane energy is 1 eV or more lies 1.56 eV higher.", "Direct absorption that is under 1 per μm, but can still matter in a thick piece, begins at the least direct gap of 3.06 eV.", "Some polarisation reaches 1 per μm at 3.38 eV, and at 3.48 eV all of them do, a spread of 0.11 eV. The first polarisation lies at 13° from a and the last at 22° from a, 36° apart.", "Up to 10 eV, the mean ε₂, smoothed by 0.1 eV, has peaks of 3.8 at 5.1 eV, 5.7 at 6.7 eV, 7.6 at 7.6 eV and 6.1 at 8.4 eV.", "Sunlight (AM1.5G) offers 2.0 mA/cm² above the band gap of 2.98 eV, of which a film 500 nm thick on a mirror, with no reflection at its front, absorbs 0.6 by direct transitions. With only the radiative loss of a perfect absorber with that gap, a film's efficiency would be 1.5%."]}, "run_times": {"this_property": ["HSE06 single point with band energies (12 atoms, 36 k-points, bands at 4 k-points): 41 s on 16 vCPUs (Intel Xeon).", "r²SCAN+rVV10 single point with independent-particle optics (12 atoms, 48 k-points, 124 bands, k·p interpolation between the k-points): 94 s on 4 vCPUs (Intel Xeon).", "r²SCAN+rVV10 single point with independent-particle optics (12 atoms, 48 k-points, 1 k-point for the optics, 23 empty bands): 63 s on 4 vCPUs (Intel Xeon).", "Together these used 21 vCPU-minutes."]}}